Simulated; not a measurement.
{"formula": "WSe2", "space_group": "P6_3/mmc", "property": "the electronic and static permittivities, Born charges and optical vibrations at Γ", "method": {"name": "the dielectric response, starting from the crystal as relaxed in r²SCAN+rVV10", "program": "our DFT code", "run_in": "r²SCAN+rVV10", "as_run": ["Our DFT code calculated the response to a field by perturbation theory in r²SCAN, and the vibrations at Γ from displacements in r²SCAN+rVV10, for the relaxed crystal."], "by_quantity": ["birefringence: r²SCAN, of the electrons alone, at long wavelengths; in size", "electronic permittivity: r²SCAN", "refractive index: r²SCAN, of the electrons alone, at long wavelengths"], "in_general": "Perturbation theory gives the electronic permittivity and, except in most magnets, the Born charges. Where it can't take the ground state's functional, another stands in. Harmonic vibrations give the ions' part. Against measurements, r²SCAN's electronic permittivity was typically 5% off (HSE06's 2%), at worst 31% high or 66% low, and the top frequency 3%. Across 120 crystals, r²SCAN's static permittivity was typically 4% off below 20, and 21% above. Our DFT code gives the electrons' response and force constants. A repeat uses VASP. Our own scripts take slopes where runs give only forces or Berry phases, impose symmetry and sum rules, find the modes, and apply Gonze and Lee's formulas."}, "notes": ["Our DFT code calculated the response to a field by perturbation theory in r²SCAN, and the vibrations at Γ from displacements in r²SCAN+rVV10, for the relaxed crystal."], "structure": {"cell": {"a": 3.3, "c": 13.149}, "sites": [["W", "2c", "1/3", "2/3", 0.25], ["Se", "4f", "1/3", "2/3", 0.6233]], "relaxed_in": "r²SCAN+rVV10", "starting_structure": "a measured one from the Crystallography Open Database"}, "values": {"electronic_permittivity": "11.71 (in r²SCAN)", "static_permittivity": 11.8, "refractive_index": "3.423 (in r²SCAN)", "birefringence": "1.281 (in r²SCAN)", "lowest_optical_vibration_at_Γ_in_cm⁻¹": 22, "highest_vibration_at_Γ_without_the_longitudinal_shift_in_cm⁻¹": 310, "highest_vibration_at_Γ_with_the_longitudinal_shift_in_cm⁻¹": 310}, "notes_on_the_results": {"notes": ["Electronic permittivity ε∞, with the ions held: 14.41 in the plane of a and b and 6.32 along c, with a mean of 11.71. Well below the gap and above the vibrations, the mean gives a refractive index of 3.423, and the birefringence is 1.281, with the lower index for a field along c.", "Born charges in e, as means over directions: W −0.91 (principal values −1.08, −1.08 and −0.59), Se +0.46.", "Static permittivity, with the ions free and the cell held: 14.6 in the plane of a and b and 6.36 along c, with a mean of 11.8. Of the 0.13 that the ions add to the mean, 0.12 comes from the vibration at 248 cm⁻¹ (kinetic energy 54% Se and 46% W) and 0.01 from that at 308 cm⁻¹ (54% Se and 46% W). The polar vibrations' mean frequency, weighted by what each adds and taken over inverse squares, is 252 cm⁻¹.", "Optical vibrations at Γ, without the longitudinal shift, in cm⁻¹: 22 (×2), 37, 174 (×2), 176 (×2), 248 (×2), 248* (×2), 251, 255, 308*, 310. Those marked * are infrared-active. The lowest one's kinetic energy is 54% W and 46% Se, and the highest one's 55% Se and 45% W. With the field that a long polar wave brings, the polar vibrations reach 309 cm⁻¹ at most, so the highest frequency is still the 310 of one that isn't polar."]}, "run_times": {"this_calculation": ["Our DFT code, r²SCAN+rVV10 finite-difference Γ-point phonons with their ground state (6 atoms, 128 k-points): 27 s on 16 vCPUs (Intel Xeon).", "Our DFT code, r²SCAN DFPT permittivity and Born charges with their ground state (6 atoms, 128 k-points, 128-point k-mesh for the density and further k-points of its own for the field's response): 41 s on 4 vCPUs (Intel Xeon).", "Together these used 9.9 vCPU-minutes."]}}